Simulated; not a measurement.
{"formula": "Sc3Mg2Ni3", "space_group": "P6_3/mcm", "property": "relaxed structure and formation energy", "method": {"name": "r²SCAN", "program": "dft", "known_error": "On alloys and other crystals with few anions or none in our tests, it missed measured formation enthalpies by 0.05 eV per atom and volumes by 1.5% on average. Its competing phases and elements may have used any of our builds. Put on one zero, their energies agreed within 0.13 meV per atom in nine of ten, but about one magnetic run in fifty ended in another state."}, "notes": ["A learned potential took the relaxation's first steps, and DFT finished it. No distortion of lower symmetry was looked for, except any that an order of spins or orbitals brings, so the crystal may be unstable against one.", "The hull is built from a list of measured and predicted phases of these elements, in the same method. Most of those were relaxed by a learned potential and then loosely by DFT, which in a few left the potential's cell as it was.", "In our tests the cohesive energies of 22 transition metals missed by 0.4 eV per atom on average, and a compound carries its elements' errors in proportion.", "The states at the Fermi level are averaged over about 0.1 eV.", "The formation energy is relative to hcp Sc (ferromagnetic in r²SCAN, unlike the real metal; the moments lower that metal by about 40 meV per Sc atom), hcp Mg and ferromagnetic fcc Ni.", "Our list of phases has no other structure of this formula, so none was compared."], "structure": {"cell": {"a": 7.687, "c": 5.386}, "sites": [["Sc", "6g", 0.2665, 0, 0.25], ["Mg", "4d", "1/3", "2/3", 0], ["Ni", "6g", 0.611, 0, 0.25]], "relaxed_in": "r²SCAN", "before_relaxation": {"source": "a guess, made by putting other elements into a known structure and scaling its cell", "space_group": "P6_3/mcm", "cell": {"a": 7.778, "c": 5.384}, "sites": [["Sc", "6g", 0.2497, 0, 0.25], ["Mg", "4d", "1/3", "2/3", 0], ["Ni", "6g", 0.6034, 0, 0.25]]}}, "values": {"formation_energy_eV_per_atom": -0.278, "energy_above_hull_meV_per_atom": 76, "cohesive_energy_eV_per_atom": 3.96, "band_gap_eV": 0.0, "states_at_fermi_level_per_eV_per_atom": 0.8, "unenhanced_sommerfeld_coefficient_mJ_per_K2_per_mol_of_atoms": 1.88, "density_g_per_cm3": 4.33, "volume_Å3_per_atom": 17.22, "magnetic_order": "none", "dimensions_of_bonding": 3, "is_polar": false, "nearest_neighbours_Å": {"Sc–Ni": 2.65, "Mg–Mg": 2.69}, "neighbours": {"Sc": "5 Ni (3 at 2.65 and 2 at 2.85 Å), 4 Mg at 3.16 Å and 6 Sc (4 at 3.38 and 2 at 3.55 Å)", "Mg": "2 Mg at 2.69 Å, 6 Ni at 2.73 Å and 6 Sc at 3.16 Å", "Ni": "5 Sc (3 at 2.65 and 2 at 2.85 Å) and 4 Mg at 2.73 Å"}, "shortest_distances_of_other_pairs_Å": {"Ni–Ni": 3.19}, "lowest_mixture_of_other_formulas": [{"formula": "Sc2Mg3Ni2", "space_group": "Cmmm", "share_of_atoms": 0.583, "formation_energy_eV_per_atom": -0.274, "structure_is_by_analogy": true}, {"formula": "ScNi", "space_group": "Pm-3m", "share_of_atoms": 0.417, "formation_energy_eV_per_atom": -0.466, "structure_is_from": "the Materials Project"}], "energy_above_that_mixture_meV_per_atom": 76}, "notes_on_the_results": {"notes": ["No lower state came from starting with parallel or opposed spins."]}, "run_times": {"relaxation_and_ground_state": ["The learned potential PET-OMat, first guess at the structure, which DFT may not use (16 atoms): 11 s on 4 vCPUs (AMD EPYC).", "r²SCAN single point, 11 runs (16 atoms): from 24 s (252 k-points, light settings) to 2.6 min (175 k-points, spin-polarised, light settings) on 4 vCPUs (Intel Xeon), summing to 11 min.", "r²SCAN single point, 6 runs (spin-polarised, light settings): from 10 s (16 atoms, 175 k-points) to 86 s (32 atoms, 126 k-points) on 16 vCPUs, summing to 3.5 min.", "r²SCAN relaxation (16 atoms, 175 k-points, 5 steps): 17 s on 16 vCPUs (Intel Xeon).", "r²SCAN single point with band energies (16 atoms, 200 k-points, bands at 96 k-points): 20 s on 16 vCPUs (Intel Xeon).", "Together these used 1.8 vCPU-hours."]}}